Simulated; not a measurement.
{"material": "amorphous Ta₇₄Hf₂₆ oxide", "family": "optical oxide films and glasses", "design": {"base": "Ta", "second": "Hf", "second_percent": 26, "third": null, "third_percent": 0, "fourth": null, "fourth_percent": 0}, "nominal_atomic_percent": {"Hf": 7.72, "O": 70.33, "Ta": 21.96}, "method": "One cell of this glass, which learned potentials quenched from the melt and DFT then relaxed. One cell's values scatter about the glass's. Springs kept the hot anions from pairing. So fast a quench leaves more disorder than a real glass has, and the composition may really crystallise or unmix. VASP then calculated the cells in r²SCAN+rVV10 at one k-point, without spin. A cell counts as relaxed if no force is over 0.15 eV/Å. A learned potential proposes how the ions follow a strain or a field, and directions in which it slides are pinned. That can leave one cell's modulus a fifth too high. The moduli are Voigt's averages, an upper bound. Neighbours are counted within 1.32 times the cation's usual distance to its three nearest anions, and their means are over the cations. The mean bond length averages each kind of bond's median. The formation energy is from the elements' crystals and molecules, whose runs had their own cutoff and k-meshes, with no correction. The electrons' responses are plain r²SCAN's. The spectrum is of independent electrons on a finer mesh, with the empty bands raised by HSE06's shift. Tauc's line is fitted where α is 30,000 to 200,000 per cm, and no gap is given where it ends well below the cells' lowest transitions. The index is at 633 nm, from ε∞ in a finite field, with that spectrum's dispersion.", "check_against_measurements": {"summary": "Against measurements on dense films and bulk glasses of oxides and oxynitrides, this method's mean error, and its root-mean-square error in a change, were: density 1% low and 5% (45 cases); Young's modulus 18% low and 21% (29 cases); index 1% high and 3% (34 cases); dielectric constant κ 3% low and 37% (76 cases); Tauc gap 13% low and 23% (31 cases, and 1 with no value). Over amorphous materials of all sorts, they were 1% high and 2% for 50 bond lengths, and 1% high and 13% for 53 coordination numbers. No formation energy or thermal conductivity was compared.", "properties": {"density": {"bar": "met", "least_change_taken_as_resolved": "12%"}, "Young's modulus": {"bar": "missed, with an error in a change of 21% (23% among films), against a bar of 11% and 64% for predicting no change", "least_change_taken_as_resolved": "26%"}, "refractive index": {"bar": "missed, with an error in a change of 4.1% among films, against a bar of 3.5% and 19% for predicting no change", "least_change_taken_as_resolved": "7%"}, "dielectric constant κ": {"bar": "missed, with an error in a change of 37% (45% among films), against a bar of 15% and 90% for predicting no change", "least_change_taken_as_resolved": "57%"}, "Tauc gap": {"bar": "missed, with an error in a change of 23%, against a bar of 9% and 39% for predicting no change", "least_change_taken_as_resolved": "26%"}, "mean bond length": {"bar": "missed, with an error in a change of 2.7% among films, against a bar of 2% and 22% for predicting no change", "least_change_taken_as_resolved": "4%"}, "mean coordination number": {"bar": "missed, with an error in a change of 13% (15% among films), against a bar of 10% and 69% for predicting no change", "least_change_taken_as_resolved": "17%"}}}, "atoms_in_the_cell": {"Hf": 8, "O": 71, "Ta": 22}, "density_g_per_cm3": 8.252, "youngs_modulus_gpa": 82.713, "mean_coordination": 5.767, "mean_bond_length_angstrom": 1.994, "formation_energy_ev_per_atom": -3.187, "static_dielectric_constant": 27.362, "refractive_index": 2.144, "tauc_gap_ev": 4.697, "bulk_modulus_gpa": 92.256, "shear_modulus_gpa": 30.621, "electronic_dielectric_constant": 4.416, "hse06_gap_between_levels_at_gamma_ev": 4.642, "failures": [], "structure_from_the_learned_potential": {"cubic_cell_side_angstrom": 10.991, "positions_angstrom": {"Hf": [[5.879, 3.567, 0.681], [4.466, 1.069, 9.072], [5.851, 5.212, 6.047], [4.119, 8.488, 5.155], [0.269, 2.208, 8.33], [2.202, 2.426, 2.949], [8.786, 2.668, 4.936], [7.535, 10.115, 4.705]], "O": [[7.273, 4.162, 1.984], [2.897, 6.562, 1.165], [5.875, 5.322, 10.608], [9.928, 1.872, 10.274], [5.06, 10.104, 2.315], [2.112, 10.877, 7.248], [1.059, 9.286, 10.706], [4.593, 4.563, 1.792], [7.577, 9.642, 1.362], [0.564, 1.887, 1.718], [8.298, 9.376, 6.624], [2.034, 1.657, 9.487], [2.355, 3.524, 1.136], [8.99, 9.154, 3.769], [0.445, 6.565, 10.428], [7.75, 1.318, 0.429], [10.944, 0.14, 8.64], [2.049, 1.441, 4.896], [2.754, 0.631, 2.066], [9.368, 5.198, 3.511], [2.407, 5.567, 3.721], [8.459, 6.09, 10.698], [5.855, 9.217, 8.586], [4.149, 1.67, 7.167], [1.31, 8.864, 2.343], [10.829, 9.596, 6.333], [0.727, 3.608, 3.72], [9.801, 4.157, 5.927], [5.534, 5.745, 4.003], [8.367, 0.761, 5.676], [1.587, 3.106, 7.083], [9.956, 3.998, 0.84], [7.392, 3.433, 9.94], [10.908, 1.141, 6.289], [0.608, 3.845, 9.652], [0.325, 10.614, 3.909], [8.55, 8.601, 9.952], [8.406, 10.749, 8.668], [7.487, 6.933, 2.298], [10.041, 7.004, 7.259], [2.119, 8.671, 5.745], [7.155, 3.765, 4.776], [1.205, 8.493, 8.282], [4.042, 4.392, 6.497], [9.337, 4.866, 8.714], [7.356, 4.446, 7.331], [9.832, 0.03, 1.556], [3.616, 3.124, 4.207], [5.385, 1.862, 1.624], [6.135, 7.951, 0.023], [5.471, 5.536, 8.177], [4.335, 2.714, 10.229], [3.033, 4.925, 9.423], [7.714, 6.22, 5.446], [0.251, 6.735, 4.926], [4.548, 6.937, 6.36], [9.201, 2.028, 7.877], [5.815, 9.408, 5.249], [3.776, 7.605, 9.193], [9.962, 8.179, 1.297], [7.12, 0.472, 3.323], [0.492, 6.255, 1.959], [3.967, 7.895, 3.289], [9.177, 2.338, 3.086], [7.601, 6.906, 8.139], [3.333, 8.899, 0.686], [5.418, 10.739, 10.758], [3.14, 10.216, 4.345], [1.956, 6.257, 7.143], [3.43, 10.298, 9.346], [6.372, 1.316, 8.763]], "Ta": [[0.747, 7.585, 6.599], [8.082, 7.997, 0.761], [8.915, 5.543, 6.791], [1.381, 7.642, 0.795], [7.482, 5.374, 3.346], [7.621, 8.806, 8.358], [6.404, 0.31, 1.583], [10.196, 5.159, 10.401], [3.87, 5.972, 2.747], [0.307, 5.415, 3.575], [1.446, 10.698, 5.511], [3.12, 2.762, 6.049], [10.369, 9.643, 2.6], [4.757, 8.958, 10.337], [1.528, 10.094, 9.059], [7.136, 5.27, 9.292], [9.598, 10.946, 7.069], [2.451, 3.371, 10.33], [9.847, 2.023, 1.295], [3.644, 6.13, 8.098], [8.1, 1.61, 9.468], [3.226, 9.91, 2.432]]}}, "structure_relaxed_by_dft": {"cubic_cell_side_angstrom": 10.961, "positions_angstrom": {"Hf": [[5.863, 3.525, 0.665], [4.495, 1.018, 8.997], [5.87, 5.181, 6.038], [4.089, 8.459, 5.178], [0.235, 2.23, 8.272], [2.225, 2.431, 2.931], [8.899, 2.635, 4.986], [7.481, 10.094, 4.697]], "O": [[7.29, 4.064, 1.958], [2.884, 6.523, 1.198], [5.864, 5.294, 10.596], [9.897, 1.884, 10.23], [5.026, 10.056, 2.283], [2.038, 10.936, 7.229], [1.028, 9.328, 10.727], [4.621, 4.553, 1.799], [7.548, 9.617, 1.329], [0.583, 1.922, 1.687], [8.259, 9.357, 6.59], [1.942, 1.573, 9.492], [2.394, 3.529, 1.124], [8.937, 9.134, 3.75], [0.486, 6.56, 10.388], [7.706, 1.332, 0.431], [10.859, 0.171, 8.567], [2.071, 1.454, 4.863], [2.722, 0.615, 2.051], [9.358, 5.184, 3.495], [2.399, 5.591, 3.764], [8.453, 6.084, 10.66], [5.824, 9.207, 8.543], [4.162, 1.647, 7.1], [1.304, 8.83, 2.371], [10.781, 9.592, 6.311], [0.75, 3.598, 3.735], [9.875, 4.193, 5.935], [5.549, 5.684, 4.009], [8.308, 0.757, 5.649], [1.615, 3.1, 7.09], [9.929, 4.0, 0.843], [7.354, 3.405, 9.898], [10.804, 1.216, 6.194], [0.613, 3.839, 9.616], [0.301, 10.607, 3.9], [8.535, 8.577, 9.918], [8.373, 10.717, 8.639], [7.45, 6.864, 2.266], [10.0, 7.028, 7.34], [2.102, 8.681, 5.757], [7.241, 3.731, 4.78], [1.204, 8.571, 8.288], [4.019, 4.4, 6.504], [9.319, 4.838, 8.694], [7.384, 4.428, 7.304], [9.806, 0.04, 1.532], [3.637, 3.167, 4.179], [5.306, 1.841, 1.616], [6.113, 7.911, 0.0], [5.473, 5.463, 8.159], [4.315, 2.64, 10.171], [3.037, 4.855, 9.381], [7.705, 6.214, 5.428], [0.216, 6.752, 4.967], [4.559, 6.906, 6.354], [9.143, 2.045, 7.824], [5.763, 9.412, 5.269], [3.772, 7.541, 9.165], [9.941, 8.147, 1.29], [7.082, 0.461, 3.298], [0.504, 6.252, 1.985], [3.989, 7.869, 3.308], [9.207, 2.306, 3.116], [7.563, 6.878, 8.098], [3.29, 8.849, 0.67], [5.385, 10.703, 10.705], [3.132, 10.199, 4.342], [1.925, 6.269, 7.158], [3.425, 10.239, 9.262], [6.371, 1.302, 8.677]], "Ta": [[0.718, 7.619, 6.65], [8.05, 7.951, 0.755], [8.914, 5.557, 6.772], [1.378, 7.628, 0.798], [7.475, 5.286, 3.324], [7.596, 8.78, 8.331], [6.362, 0.301, 1.569], [10.195, 5.151, 10.368], [3.874, 5.95, 2.765], [0.322, 5.418, 3.617], [1.444, 10.683, 5.483], [3.123, 2.758, 6.015], [10.327, 9.618, 2.588], [4.721, 8.907, 10.282], [1.498, 10.179, 9.107], [7.126, 5.248, 9.266], [9.543, 10.924, 7.027], [2.445, 3.305, 10.293], [9.819, 2.031, 1.302], [3.636, 6.06, 8.053], [8.081, 1.602, 9.441], [3.19, 9.864, 2.432]]}}, "run_times": ["melt and quench on the learned potential PET-MAD-S 1.6 (with VASP's single points, to correct its pressure), 6 runs (98 to 101 atoms): 5,950 to 6,920 s each on 4 vCPUs (AMD EPYC).", "r²SCAN+rVV10 relaxation in VASP, 6 runs (98 to 101 atoms): 544 to 2,208 s each on 16 vCPUs (AMD EPYC, Intel Xeon).", "r²SCAN response to a field in VASP, 4 runs (98 to 101 atoms): 1,351 to 2,554 s each on 16 vCPUs (AMD EPYC, Intel Xeon).", "r²SCAN+rVV10 force constants in VASP, 4 runs (98 to 101 atoms): 688 to 863 s each on 16 vCPUs (AMD EPYC).", "r²SCAN+rVV10 elastic constants in VASP, 6 runs (98 to 101 atoms): 892 to 2,229 s each on 16 vCPUs (AMD EPYC, Intel Xeon).", "HSE06 levels in VASP, 4 runs (98 to 101 atoms): 220 to 364 s each on 16 vCPUs (AMD EPYC, Intel Xeon).", "r²SCAN optical spectrum in VASP, 4 runs (98 to 101 atoms): 590 to 895 s each on 16 vCPUs (AMD EPYC)."]}